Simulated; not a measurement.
{"formula": "Co3GeSb5", "space_group": "P2/m", "property": "electric field gradients and quadrupole couplings", "method": {"name": "r²SCAN", "program": "dft", "known_error": "In our tests on 74 crystals, none a known magnet or with a U, 83 quadrupole couplings lay typically 10% from the measured ones, but small ones can be far off, and in four salts with nearly degenerate d orbitals Fe's Mössbauer splittings were mostly 1.6 to 3 times too large."}, "notes": ["The gradients are for atoms at rest. Vzz is the tensor's principal value of largest size. A coupling is the size of eQVzz/h, for the isotope's tabulated quadrupole moment Q (Stone, IAEA, INDC(NDS)-0833, 2021). A site's number counts its element's sites in the structure's order.", "Spin–orbit coupling is left out, which can move the gradients at and beside Sb. In our tests it moved some heavy elements' by next to nothing, and Bi's in Bi₂Se₃ by over half.", "The gradients are those of the magnetic state, whose order, uneven filling of the orbitals or slight distortion can give a site a gradient or an asymmetry that the structure's symmetry forbids. Where it makes a site's atoms differ, the largest is given. An NQR line leaves out the hyperfine field of that order, which would split it.", "The remaining notes are on the crystal's structure and ground state.", "r²SCAN puts the magnetic metals Cr, Fe and Co too low in energy beside many of their compounds, so one that has been made can seem unstable, most of all where that element is among its competing phases.", "r²SCAN can give a metal moments that are too large, or that the real one lacks, and can choose the wrong order."], "caution": "Some of these results are doubtful; see the notes after them.", "structure": {"cell": {"a": 5.632, "b": 3.235, "c": 19.17, "beta": 90.29}, "sites": [["Co", "1a", 0, 0, 0], ["Co", "1h", 0.5, 0.5, 0.5], ["Co", "2m", 0.0062, 0, 0.67], ["Co", "2n", 0.4912, 0.5, 0.8322], ["Ge", "2m", 0.1988, 0, 0.7858], ["Sb", "2m", 0.1822, 0, 0.1238], ["Sb", "2m", 0.194, 0, 0.4523], ["Sb", "2n", 0.3022, 0.5, 0.2833], ["Sb", "2n", 0.3061, 0.5, 0.9513], ["Sb", "2n", 0.3105, 0.5, 0.6206]], "relaxed_in": "r²SCAN", "starting_structure": "a calculated one from the Alexandria database"}, "values": {"sites": {"Co1": {"Vzz_1e21_V_per_m2": 8.06, "asymmetry": 0.87, "isotope": "59Co", "quadrupole_coupling_size_MHz": 81.8, "highest_NQR_line_MHz": 16.1}, "Co2": {"Vzz_1e21_V_per_m2": 1.08, "asymmetry": 0.38, "isotope": "59Co", "quadrupole_coupling_size_MHz": 11.0, "highest_NQR_line_MHz": 2.32}, "Co3": {"Vzz_1e21_V_per_m2": 8.35, "asymmetry": 0.98, "isotope": "59Co", "quadrupole_coupling_size_MHz": 84.8, "highest_NQR_line_MHz": 16.3}, "Co4": {"Vzz_1e21_V_per_m2": 7.6, "asymmetry": 0.54, "isotope": "59Co", "quadrupole_coupling_size_MHz": 77.2, "highest_NQR_line_MHz": 16.0}, "Ge": {"Vzz_1e21_V_per_m2": -11.4, "asymmetry": 0.23, "isotope": "73Ge", "quadrupole_coupling_size_MHz": 54.2, "highest_NQR_line_MHz": 9.0}, "Sb1": {"Vzz_1e21_V_per_m2": 20.5, "asymmetry": 0.33, "Vzz_axis": "along b", "isotope": "121Sb", "quadrupole_coupling_size_MHz": 270, "highest_NQR_line_MHz": 79.2}, "Sb2": {"Vzz_1e21_V_per_m2": -20.5, "asymmetry": 0.38, "Vzz_axis": "at 44° to its shortest bond (to Co)", "isotope": "121Sb", "quadrupole_coupling_size_MHz": 270, "highest_NQR_line_MHz": 78.8}, "Sb3": {"Vzz_1e21_V_per_m2": -23.3, "asymmetry": 0.43, "Vzz_axis": "at 13° to its shortest bond (to Co)", "isotope": "121Sb", "quadrupole_coupling_size_MHz": 307, "highest_NQR_line_MHz": 89.0}, "Sb4": {"Vzz_1e21_V_per_m2": -23.2, "asymmetry": 0.47, "Vzz_axis": "at 13° to its shortest bond (to Co)", "isotope": "121Sb", "quadrupole_coupling_size_MHz": 305, "highest_NQR_line_MHz": 87.9}, "Sb5": {"Vzz_1e21_V_per_m2": -19.8, "asymmetry": 0.62, "Vzz_axis": "at 45° to its shortest bond (to Co)", "isotope": "121Sb", "quadrupole_coupling_size_MHz": 261, "highest_NQR_line_MHz": 73.4}}}, "ground_state": {"method": "r²SCAN", "program": "dft", "energy_above_hull_meV_per_atom": 99, "magnetic_order": "ferrimagnetic", "kind_of_order_is_decided_in_this_method": false}, "notes_on_the_results": {"notes": ["By Löwdin's projections, Sb2's p orbital along the axis of Vzz holds 1.27 electrons, and the two across it 1.05 each on average; Sb3's p orbital along the axis of Vzz holds 1.25 electrons, and the two across it 1.03 each on average; Sb4's p orbital along the axis of Vzz holds 1.26 electrons, and the two across it 1.03 each on average. These counts move charge from anions to cations, so they compare only between sites with like neighbours, and to about 0.03 electron. In our tests such counts followed large changes of a gradient, but not always those of about 10%.", "At Co1, Co2, Co3, Co4 and Ge, a coarser mesh of k-points may change the gradient by up to a quarter, or by 0.04 × 10²¹ V/m² where it is small.", "Where the asymmetry is near 1, Vzz's sign and axis say little.", "The remaining notes are on the crystal's structure and ground state.", "The magnetic order is undecided, since the lowest states are too close to rank with confidence."]}, "run_times": {"this_property": ["r²SCAN single point with electric field gradients, 2 runs (18 atoms, spin-polarised): 2.4 min (252 k-points) and 5.0 min (528 k-points) on 16 vCPUs (Intel Xeon).", "r²SCAN single point (18 atoms, 264 k-points, spin-polarised): 3.0 min on 16 vCPUs (Intel Xeon).", "Together these used 2.8 vCPU-hours."]}}